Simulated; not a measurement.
{"formula": "Mn3NiIr12", "space_group": "P4/mmm", "property": "Mössbauer parameters", "of": {"nucleus": "193Ir"}, "method": {"name": "r²SCAN", "program": "dft", "known_error": "These runs use the DFT code's usual PAW data, as the ground state did."}, "notes": ["The hyperfine field rests on the calculated magnetic order, leaves out its orbital and dipolar parts, which can be as large, and isn't given as a value. It has hardly been tested at this nucleus, and may be several times off.", "Spin–orbit coupling is left out, which can move the gradients at and beside Ir. In our tests it moved some heavy elements' by next to nothing, and Bi's in Bi₂Se₃ by over half.", "The gradients are those of the magnetic state, whose order, uneven filling of the orbitals or slight distortion can give a site a gradient or an asymmetry that the structure's symmetry forbids.", "The remaining notes are on the crystal's structure and ground state.", "r²SCAN can give a metal moments that are too large, or that the real one lacks, and can choose the wrong order."], "caution": "Some of these results are doubtful; see the notes after them.", "values": {"sites": {"Ir1": {"isomer_shift_mm_per_s": 0.44, "quadrupole_splitting_mm_per_s": -0.88, "Vzz_1e21_V_per_m2": -5.73, "asymmetry": 0, "Vzz_axis": "along c", "contact_hyperfine_field_T": null}, "Ir2": {"isomer_shift_mm_per_s": 0.36, "quadrupole_splitting_mm_per_s": -1.27, "Vzz_1e21_V_per_m2": -8.27, "asymmetry": 0, "Vzz_axis": "along c", "contact_hyperfine_field_T": null}, "Ir3": {"isomer_shift_mm_per_s": 0.45, "quadrupole_splitting_mm_per_s": -1.23, "Vzz_1e21_V_per_m2": -7.96, "asymmetry": 0, "Vzz_axis": "along c", "contact_hyperfine_field_T": null}, "Ir4": {"isomer_shift_mm_per_s": 0.45, "quadrupole_splitting_mm_per_s": -0.4, "Vzz_1e21_V_per_m2": -2.52, "asymmetry": 0.38, "Vzz_axis": "at right angles to c", "contact_hyperfine_field_T": null}, "Ir5": {"isomer_shift_mm_per_s": 0.42, "quadrupole_splitting_mm_per_s": -1.21, "Vzz_1e21_V_per_m2": -7.85, "asymmetry": 0.14, "Vzz_axis": "at right angles to c", "contact_hyperfine_field_T": null}}, "mean_isomer_shift_mm_per_s": 0.43}, "structure": {"cell": {"a": 3.808, "c": 15.252}, "sites": [["Mn", "1a", 0, 0, 0], ["Mn", "2g", 0, 0, 0.2529], ["Ni", "1b", 0, 0, 0.5], ["Ir", "1c", 0.5, 0.5, 0], ["Ir", "1d", 0.5, 0.5, 0.5], ["Ir", "2h", 0.5, 0.5, 0.2506], ["Ir", "4i", 0, 0.5, 0.1259], ["Ir", "4i", 0, 0.5, 0.3765]], "relaxed_in": "r²SCAN", "starting_structure": "a calculated one from the Alexandria database"}, "ground_state": {"method": "r²SCAN", "program": "dft", "energy_above_hull_meV_per_atom": 43, "magnetic_order": "ferrimagnetic"}, "notes_on_the_results": {"notes": ["The parameters are for atoms at rest. Velocities are for the γ ray of 73 keV. The splitting has the sign of eQVzz, for the ground level's tabulated quadrupole moment Q of +751 mb (Stone, IAEA, INDC(NDS)-0833, 2021). A site's number counts its element's sites in the structure's order.", "At Ir1 the calculation gives a contact hyperfine field of size 42.7 T.", "At Ir2 the calculation gives a contact hyperfine field of size 5.7 T.", "At Ir3 the calculation gives a contact hyperfine field of size 47.0 T.", "At Ir4, a coarser mesh of k-points changes the quadrupole splitting by 0.03 mm/s.", "At Ir4 the calculation gives a contact hyperfine field of size 3.0 T.", "At Ir5 the calculation gives a contact hyperfine field of size 34.3 T.", "By Löwdin's projections in the DFT code, Ir2's d orbitals hold 7.91 electrons, and dxy + dx²−y² − (dxz + dyz)/2 − dz² is +0.07, with z along the axis of Vzz; Ir3's d orbitals hold 7.94 electrons, and dxy + dx²−y² − (dxz + dyz)/2 − dz² is +0.08, with z along the axis of Vzz; Ir5's d orbitals hold 7.93 electrons, and dxy + dx²−y² − (dxz + dyz)/2 − dz² is +0.07, with z along the axis of Vzz. These counts move charge from anions to cations, so they compare only between sites with like neighbours, and to about 0.03 electron. A positive imbalance makes Vzz more positive, but uneven p orbitals, which aren't counted, often outweigh it.", "The isomer shift is against Ir metal, from the density at the nucleus by a straight line that is fitted to the measured shifts of 7 sites. So few sites make the known error itself unsure, and five of them are complex ions, which we calculated in salts of our own choice."]}, "run_times": {"this_property": ["r²SCAN single point with electric field gradients (16 atoms, 864 k-points, spin-polarised): 2.0 min on 16 vCPUs (Intel Xeon).", "r²SCAN single point with electric field gradients on a coarser k-mesh as a check (16 atoms, 392 k-points, spin-polarised): 3.7 min on 4 vCPUs (Intel Xeon).", "r²SCAN single point (16 atoms, 972 k-points, spin-polarised): 91 s on 16 vCPUs (AMD EPYC).", "Together these used 72 vCPU-minutes."]}}